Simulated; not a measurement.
{"formula": "InSbSe", "space_group": "Pm", "property": "doping limits", "method": {"name": "r²SCAN+rVV10 supercells of the charged native defects, at one k-point, corrected for their size, and set against HSE06's band edges", "program": "VASP 6.6.1, with our DFT code for the band edges and the permittivity, and pydefect 0.10.1 for the correction", "known_error": "Where two crystals' limits differed by 0.75 eV or more, the one with the lower value had reached the higher measured carrier density in 26 of 26 p-type pairs, mostly against three oxides, and 36 of 47 n-type ones, and in wide gaps the limits can be too hopeful by 0.7 eV or more."}, "notes": ["A limit is the Fermi level at which the first of these native defects costs nothing, and says nothing of whether a dopant dissolves or is shallow.", "The remaining notes are on the crystal's structure and ground state.", "Without spin–orbit coupling, a narrow gap in r²SCAN+rVV10 of a compound of Sb, Te, Hg or Tl can be too wide as well as too narrow."], "caution": "Some of these results are doubtful; see the notes after them.", "values": {"host_band_gap_eV": 1.36, "p_type_limit_above_valence_band_eV": null, "n_type_limit_below_conduction_band_eV": null, "growth_for_these_limits": "the best for each doping"}, "structure": {"cell": {"a": 6.799, "b": 4.072, "c": 7.56, "beta": 106.9}, "sites": [["In", "1a", 0, 0, 0], ["In", "1b", 0.4662, 0.5, 0.0224], ["Sb", "1a", 0.2002, 0, 0.3854], ["Sb", "1b", 0.4986, 0.5, 0.401], ["Se", "1a", 0.5966, 0, 0.864], ["Se", "1b", 0.0806, 0.5, 0.8069]], "relaxed_in": "r²SCAN+rVV10", "starting_structure": "a calculated one from the Alexandria database"}, "ground_state": {"method": "r²SCAN+rVV10", "program": "our DFT code", "energy_above_hull_meV_per_atom": 29, "magnetic_order": "none"}, "notes_on_the_results": {"notes": ["The limits are from vacancies of In, Sb and Se; interstitial In, Sb and Se; the antisites In on Sb, In on Se, Sb on In, Sb on Se, Se on In and Se on Sb. Net charges are in brackets, with any spin. The elements' usual charges are no guide here, so each is taken with its electrons paired at growing charges of both signs, up to one that is too great for it, and beyond 4 only as far as its ions' full charges lead. Unpaired electrons are tried where one of those states has a level for them. A listed state needn't be the defect's stable one anywhere in the gap, and at a high charge may include carriers that the host traps beside it. A defect that rebuilds its bonds in a way that wasn't calculated may cost less, which would make a limit too hopeful. The supercell has 48 atoms, and its images lie 11.8 Å apart. There, at one mean-value k-point, away from Γ, VASP relaxed 215 defect structures with PBEsol, and then, with r²SCAN+rVV10, each defect's best at each charge that it held. A relaxation stops, often at its first step in the second functional, once it is predicted to gain under 4 meV more in the first or 8 meV in the second, and that gain is counted. One that runs out of steps may have up to 50 meV left. The size correction (after Kumagai and Oba) uses a static permittivity of 8.3 to 11.6 by axis.", "Aligned by the mean electrostatic potential, HSE06's valence-band top lies 0.15 eV below r²SCAN+rVV10's, and its conduction-band bottom 0.16 eV above r²SCAN+rVV10's, whose gap is 1.05 eV with the supercell's settings. These values leave out spin–orbit coupling, which narrows the ground state's gap by 0.03 eV. The chemical potentials are bounded by the crystal's competing phases, calculated in our DFT code with r²SCAN+rVV10 at 0 K. Any lower form of its own formula is ignored. These energies put the crystal 29 meV per atom above its competing phases of other formulas, which is within the functional's error, so it is taken as level with them, which narrows the chemical potentials' range or fixes them.", "p-type limit: not settled, since the whole cell rearranged around one form of interstitial In (3+) and one form of interstitial Sb (3+), which might pin first. The structures that did settle put it at −0.19 eV or more, counted from the valence-band top into the gap. Only with the Fermi level at that value would interstitial In (+) cost nothing. This is with chemical potentials, counted from the elements at 0 K, of −0.58 eV for In, 0.00 eV for Sb and −0.73 eV for Se, in equilibrium with elemental Sb, solid InSe from the Materials Project and solid In₂Se₃ from the Materials Project.", "In that growth, with the Fermi level at the valence-band top, the formation energies, in the order in which the donors would pin it, are 0.19 eV for interstitial In (+), 0.22 eV for Se on Sb (+), 0.63 eV for interstitial In (2+, spin 1/2), 0.80 eV for interstitial Se (2+), 0.80 eV for Sb on In (2+), 1.45 eV for interstitial In (3+), 1.77 eV for interstitial Sb (3+), 0.64 eV for interstitial Se (+, spin 1/2), 2.15 eV for In on Se (3+), 1.67 eV for In on Sb (2+), 2.83 eV for interstitial Se (3+, spin 1/2), 1.89 eV for interstitial Sb (2+, spin 1/2), 1.96 eV for the Se vacancy (2+), 2.05 eV for In on Se (2+, spin 1/2), 1.03 eV for interstitial Sb (+), 1.05 eV for Sb on In (+, spin 1/2), 4.20 eV for interstitial Se (4+), 1.50 eV for Sb on Se (+), 1.52 eV for the Sb vacancy (+), 1.75 eV for In on Se (+) and 2.66 eV for Se on In (+). Where a defect costs more at a greater charge, by these energies it never takes that charge with the Fermi level in the gap. For Se on In (3+) there is only a rough estimate from PBEsol, by which it would pin the Fermi level later. Interstitial In (+) has 3 Se at 3.04 to 3.41 Å, 3 Sb at 3.16 to 3.21 Å and 1 In at 3.65 Å.", "n-type limit: not settled, since the whole cell rearranged around interstitial Sb (3−) and one form of interstitial Se (2−), which might pin first. The structures that did settle put it at −0.13 eV or more, counted from the conduction-band bottom into the gap. Only with the Fermi level at that value would Sb on Se (−) cost nothing. This is in the same growth.", "In that growth, with the Fermi level at the conduction-band bottom, the formation energies, in the order in which the acceptors would pin it, are 0.13 eV for Sb on Se (−), 0.52 eV for interstitial Se (2−), 0.57 eV for the In vacancy (2−, spin 1/2), 1.13 eV for Se on In (3−), 1.19 eV for the In vacancy (3−), 1.49 eV for Se on Sb (3−), 1.06 eV for the Se vacancy (2−), 1.08 eV for In on Sb (2−), 2.18 eV for Sb on In (4−), 0.55 eV for interstitial Sb (−), 1.73 eV for Sb on In (3−, spin 1/2), 1.17 eV for Se on Sb (2−, spin 1/2), 1.17 eV for Sb on In (2−), 1.77 eV for the Sb vacancy (3−), 0.61 eV for Se on Sb (−), 1.25 eV for Se on In (2−, spin 1/2), 1.31 eV for the Sb vacancy (2−, spin 1/2), 0.74 eV for the Sb vacancy (−), 2.51 eV for In on Se (3−), 0.84 eV for the In vacancy (−), 0.87 eV for interstitial Se (−, spin 1/2), 0.99 eV for In on Sb (−, spin 1/2), 2.12 eV for In on Se (2−, spin 1/2), 1.21 eV for the Se vacancy (−, spin 1/2), 1.27 eV for Sb on In (−, spin 1/2), 1.48 eV for Se on In (−) and 1.81 eV for In on Se (−). Where a defect costs more at a greater charge, by these energies it never takes that charge with the Fermi level in the gap. For the Se vacancy (4−), In on Sb (4−) and a lower form of In on Se (3−) there is only a rough estimate from PBEsol, by which each would pin the Fermi level later. Sb on Se (−) has 3 In at 2.80 Å, where Se had 3 In at 2.65 Å, and lies 0.5 Å off the site.", "The In vacancy (+), the Sb vacancy (3+), the Sb vacancy (2+), the Se vacancy (4+), the Se vacancy (+), the Se vacancy (3+), In on Sb (4+), In on Sb (+), In on Sb (3+), In on Se (5+), In on Se (4+), Sb on In (4+), Sb on In (3+), Sb on Se (3+), Sb on Se (2+), Se on Sb (3+) and Se on Sb (2+) are left out, since each doesn't hold that charge here, and takes electrons from the valence band or from distant atoms. Interstitial In (−), interstitial Se (4−), Sb on In (6−), Sb on In (5−), Sb on Se (3−), Sb on Se (2−), Se on In (5−) and Se on In (4−) are left out, since each doesn't hold that charge here, and gives electrons to the conduction band or to distant atoms. Whether a defect holds a charge was tested only in PBEsol or r²SCAN, so a state that is left out might be held with the Fermi level between r²SCAN's band edge and HSE06's. A hole or an electron in a wide orbital that is made of a band's own states is taken to move with that band's edge from r²SCAN to HSE06. The formation energies above include that change, which is 0.15 eV for interstitial In (2+, spin 1/2), 0.30 eV for interstitial Se (4+), 0.15 eV for interstitial Se (3+, spin 1/2), 0.15 eV for In on Se (2+, spin 1/2), 0.30 eV for Sb on Se (+) and 0.16 eV for In on Se (2−, spin 1/2)."]}, "run_times": {"this_property": ["Our DFT code, r²SCAN single point, 2 runs (6 atoms): 9 s (50 k-points) and 12 s (200 k-points) on 4 vCPUs (AMD EPYC).", "Our DFT code, r²SCAN single point with band energies, 3 runs (6 atoms): from 7 s (96 k-points, bands at 4 k-points) to 22 s (50 k-points, bands at 103 k-points) on 4 vCPUs (AMD EPYC), summing to 37 s.", "Our DFT code, HSE06 single point with band energies (6 atoms, 80 k-points, bands at 5 k-points): 2.5 min on 16 vCPUs (Intel Xeon).", "Our DFT code, r²SCAN DFPT Γ-point phonons, permittivity and Born charges with their ground state (6 atoms, 120 k-points, further k-points of its own for the field's response): 2.1 min on 16 vCPUs (AMD EPYC).", "pydefect, finite-size charge corrections, 263 runs: 2 to 5 s each on 4 vCPUs, summing to 12 min.", "Its runs, timed or not, include those on the perfect crystal, and any on an element, but not those behind its hull of competing phases."]}}